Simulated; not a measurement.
{"formula": "Cs2EuCl5", "space_group": "Pnma", "property": "magnetic ground state among collinear orders", "method": {"name": "r²SCAN+rVV10", "program": "dft", "known_error": "On compounds whose moments are Eu's in our tests, it told rightly whether a magnet has a net moment or is an antiferromagnet in 40 of 65, gave a net moment to 25 of the 51 antiferromagnets, and gave moments to all 6 that have no magnetic order. Its competing phases and elements may have used any of our builds. Put on one zero, their energies agreed within 0.13 meV per atom in nine of ten, but about one magnetic run in fifty ended in another state."}, "notes": ["The moments are spins alone, and a site's is that within a sphere whose radius is about 0.4 of its atom's shortest bond.", "A label such as Cl1 counts that element's sites, in the structure's order.", "r²SCAN puts Eu's filled 4f levels too high, which narrows the gap of a compound of divalent Eu or closes it, and its volume can be 5% too small. It also binds trivalent Eu too weakly, by about 0.6 eV for each Eu atom beyond its usual error, in our test against measurement.", "Beside the open 4f shell of trivalent Ce, Eu or Yb, the gap in r²SCAN+rVV10 usually opens at the 4f levels, and was 4 to 8 times too narrow in our tests on five oxides."], "caution": "Some of these results are doubtful; see the notes after them.", "structure": {"cell": {"a": 9.359, "b": 7.541, "c": 15.245}, "sites": [["Cs", "4c", 0.0312, 0.25, 0.2076], ["Cs", "4c", 0.3279, 0.25, 0.9187], ["Eu", "4c", 0.3134, 0.25, 0.5676], ["Cl", "4a", 0, 0, 0], ["Cl", "4c", 0.2038, 0.25, 0.4058], ["Cl", "4c", 0.4766, 0.25, 0.7083], ["Cl", "8d", 0.1538, 0.5142, 0.6222]], "relaxed_in": "r²SCAN+rVV10", "starting_structure": "a calculated one from the Materials Project"}, "values": {"magnetic_order": "ferromagnetic", "kind_of_order_is_decided_in_this_method": false, "net_moment_μB_per_formula_unit": 6.0, "magnetisation_T": 0.26, "site_moments_μB": {"Eu": 6.12, "Cl1": -0.03, "Cl2": -0.05, "Cl3": -0.06, "Cl4": -0.04}, "list_of_orders": [{"order": "parallel spins", "energy_meV_per_magnetic_atom": 0}, {"order": "spins opposed in none of the Eu–Eu pairs at 5.54 Å and 3/4 at 7.27 Å", "energy_meV_per_magnetic_atom": 0.1}, {"order": "spins opposed in none of the Eu–Eu pairs at 5.54 Å and half at 7.27 Å", "energy_meV_per_magnetic_atom": 0.2}, {"order": "spins opposed in half of the Eu–Eu pairs at 5.54 Å and 1/4 at 7.27 Å", "energy_meV_per_magnetic_atom": 0.5}, {"order": "spins opposed in all of the Eu–Eu pairs at 5.54 Å and half at 7.27 Å", "energy_meV_per_magnetic_atom": 1.1}]}, "ground_state": {"method": "r²SCAN+rVV10", "program": "dft", "energy_above_hull_meV_per_atom": 12}, "notes_on_the_results": {"notes": ["By their coarse meshes of k-points, the list's energies can be several meV off.", "The crystal lies 12 meV per atom above another structure of this formula, one built by analogy with a form of Cs₂LaCl₅, in space group Pnma too but with its atoms arranged differently.", "Its Eu has a moment of about 6 μB, which marks it as trivalent, or nearly so. The real trivalent ion has no moment in its ground state, since its orbital moment, which is left out here, cancels its spin. r²SCAN+rVV10 also puts its one empty majority-spin 4f level at or just above the Fermi level, which closes any real gap or makes it far too narrow.", "The magnetic order is undecided, since the lowest states are too close to rank with confidence. One of them has opposed spins and no net moment, and the values are for another. The pairs that Cl bridges at over 140° are Eu–Cl–Eu at 5.54 Å (180°).", "This is the lowest state found from ten collinear starts. The list's distances and energies, per Eu, are from rougher runs with fewer k-points, on the structure relaxed from parallel spins. The gap depends on the order: in r²SCAN+rVV10 and on the same k-points, another state, with opposed spins and no net moment, has a gap that is 0.06 eV wider. In the rougher runs, an opposed order at +1.3 meV per Eu has a gap in r²SCAN+rVV10 that is 0.18 eV wider than parallel spins'. The list leaves out further states, from +0.6 up."]}}